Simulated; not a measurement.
{"material": "amorphous Dy₀.₈Si₀.₂O₁.₆ on SiGe", "family": "amorphous insulators on silicon, germanium and other cubic channels", "design": {"channel": "SiGe", "host": "Dy", "guest": "Si", "share": 0.2, "nitrogen": 0}, "what": "one cell of amorphous Dy₀.₈Si₀.₂O₁.₆", "formula": "Dy32O64Si8", "method": "Quenched from the melt with the learned potential PET-MAD, which also gave the vibrations, and relaxed with its cell in r²SCAN (our DFT code). The gap with vibrations is from one snapshot, so its difference from the gap at rest is noisy. A gap is at Γ. It passes over one filled level for every 20 anions, and up to as many empty ones that are spread over fewer than ten atoms. The optical permittivity is from r²SCAN in VASP.", "check_against_measurements": {"summary": "This method failed its check, against internal photoemission from one group on 12 channels and photoemission from seven groups on silicon. Between channels, a change in the insulator's conduction edge over the channel's valence edge was 0.68 eV off (root mean square), where 0.5 was allowed and predicting no change gives 0.70. A change of insulator was 0.69 eV off for electrons, against 0.64, and 0.87 for holes, against 0.92. Without silica, both were about twice as far off as predicting no change. Against internal photoemission, the conduction edges of insulators other than silica lay 0.5 eV too low on silicon, on average, and 0.5 eV too high on germanium. Barriers for holes were 0.7 eV too high on average, and Al₂O₃'s and HfO₂'s on silicon 0.9 to 2.3 eV too high. Nine of the alloy channels weren't compared, SiGe among them. The channel's gap, which the barrier for electrons subtracts, is unchecked, as are the density, the permittivity and the bonds.", "properties": {}}, "known_limit": "Where our DFT code holds a lanthanide's 4f shell in the core, it uses pslibrary's PAW files with an added f projector. That projector was set by agreement with VASP, so a repeat in VASP isn't wholly independent.", "caveats": ["The learned potential treated Dy as Y. DFT has Dy with its 4f shell in the core, so the edges leave out any 4f levels.", "By our own rule, a cell is partly crystallised if its cations' strongest Bragg peak is over half a perfect crystal's. Glassy ones have 0.15 to 0.4 of it, and some lie between.", "The hybrid's gaps of these glasses can miss those of real films by about 2 eV either way. Silica's is 9.9 eV against a measured 8.9 (Afanas'ev and Stesmans, 2000)."], "quench_ps": 13.8, "partly_crystallised": false, "density_g_cm3": 7.331, "optical_permittivity_zz": 3.547, "gap_ev": {"r2scan": 4.332, "hse06": 5.351, "dielectric_dependent_pbe0": 6.38, "dielectric_dependent_pbe0_with_vibrations": 6.143}, "cations": {"Dy": {"anions_around": 6.469, "median_bond_angstrom": 2.301}, "Si": {"anions_around": 4.0, "median_bond_angstrom": 1.632}}, "largest_force_left_ev_angstrom": 0.034, "structure_from_learned_potential": {"lattice_angstrom": [[11.372, 0.0, 0.0], [0.0, 11.372, 0.0], [0.0, 0.0, 11.372]], "sites_fractional": [["O", 0.4542, 0.3174, 0.0576], ["O", 0.4327, 0.4421, 0.4769], ["Dy", 0.2882, 0.7194, 0.7526], ["O", 0.8281, 0.6236, 0.7497], ["Dy", 0.5238, 0.1467, 0.003], ["Si", 0.2065, 0.284, 0.8902], ["O", 0.2799, 0.4471, 0.2378], ["O", 0.4964, 0.8195, 0.8369], ["Si", 0.5061, 0.7043, 0.9238], ["O", 0.5049, 0.7167, 0.0667], ["O", 0.0054, 0.7033, 0.9207], ["Si", 0.3321, 0.5433, 0.5083], ["Dy", 0.8232, 0.6895, 0.4815], ["O", 0.0149, 0.6838, 0.5257], ["O", 0.2765, 0.0326, 0.7692], ["Dy", 0.1243, 0.7851, 0.0574], ["Dy", 0.7957, 0.0253, 0.9382], ["O", 0.2545, 0.1951, 0.9905], ["Dy", 0.2024, 0.9777, 0.5697], ["O", 0.4866, 0.2621, 0.3423], ["Dy", 0.0881, 0.5147, 0.911], ["Si", 0.5277, 0.3952, 0.3731], ["Dy", 0.7943, 0.1377, 0.2138], ["Dy", 0.0775, 0.1358, 0.0658], ["O", 0.8041, 0.8452, 0.8658], ["Dy", 0.5482, 0.0948, 0.4584], ["O", 0.6394, 0.3979, 0.4626], ["O", 0.6653, 0.0521, 0.084], ["Si", 0.8367, 0.4901, 0.7001], ["O", 0.8028, 0.5931, 0.3233], ["O", 0.171, 0.5804, 0.0874], ["Si", 0.8692, 0.8515, 0.2154], ["O", 0.8782, 0.8512, 0.3619], ["Dy", 0.268, 0.9746, 0.2492], ["O", 0.7271, 0.1651, 0.549], ["O", 0.8801, 0.1822, 0.0428], ["Dy", 0.9755, 0.7633, 0.7351], ["Dy", 0.0574, 0.5023, 0.5808], ["O", 0.9534, 0.4235, 0.7487], ["O", 0.2052, 0.2517, 0.7491], ["O", 0.9737, 0.7571, 0.1826], ["Dy", 0.8195, 0.3135, 0.4563], ["Dy", 0.8422, 0.0049, 0.496], ["O", 0.6818, 0.0246, 0.3376], ["Dy", 0.4584, 0.9823, 0.7325], ["O", 0.0189, 0.0675, 0.5795], ["O", 0.9064, 0.1395, 0.3718], ["Dy", 0.4758, 0.4313, 0.9122], ["O", 0.255, 0.1535, 0.507], ["O", 0.0627, 0.2933, 0.91], ["O", 0.7338, 0.5424, 0.0873], ["O", 0.7213, 0.4135, 0.7247], ["Dy", 0.8132, 0.66, 0.9602], ["Dy", 0.011, 0.2034, 0.7187], ["O", 0.1491, 0.9241, 0.3977], ["O", 0.5205, 0.4929, 0.2723], ["O", 0.3458, 0.8521, 0.6191], ["O", 0.7397, 0.8052, 0.1697], ["O", 0.2687, 0.4117, 0.8994], ["Dy", 0.087, 0.1791, 0.415], ["O", 0.1283, 0.6095, 0.7353], ["O", 0.8504, 0.5005, 0.5574], ["O", 0.2418, 0.7754, 0.2187], ["Dy", 0.5753, 0.5045, 0.618], ["Dy", 0.3677, 0.6348, 0.2185], ["O", 0.0073, 0.3132, 0.5335], ["O", 0.8032, 0.3271, 0.2674], ["O", 0.0692, 0.5462, 0.2984], ["O", 0.0695, 0.3729, 0.1512], ["O", 0.8354, 0.8436, 0.6142], ["Dy", 0.4749, 0.7941, 0.4874], ["O", 0.4828, 0.3739, 0.7284], ["Dy", 0.0921, 0.7431, 0.3527], ["Dy", 0.6511, 0.6336, 0.2213], ["O", 0.8353, 0.1742, 0.7983], ["Dy", 0.8912, 0.4772, 0.1932], ["O", 0.4822, 0.1518, 0.633], ["Dy", 0.5674, 0.9277, 0.2146], ["O", 0.5117, 0.7471, 0.3013], ["O", 0.4385, 0.9581, 0.3794], ["O", 0.1461, 0.9659, 0.1048], ["Dy", 0.8327, 0.3258, 0.9291], ["O", 0.1836, 0.1586, 0.2452], ["O", 0.5839, 0.9224, 0.5937], ["Dy", 0.3378, 0.2822, 0.6189], ["O", 0.4265, 0.0627, 0.1542], ["O", 0.3997, 0.6124, 0.6146], ["O", 0.1257, 0.8738, 0.7189], ["O", 0.3956, 0.6187, 0.8881], ["Si", 0.1739, 0.9559, 0.8318], ["O", 0.6239, 0.6384, 0.8705], ["O", 0.6378, 0.6796, 0.5644], ["Dy", 0.3404, 0.2622, 0.1923], ["O", 0.6028, 0.0607, 0.841], ["O", 0.3, 0.6406, 0.4117], ["Dy", 0.6459, 0.2197, 0.7293], ["O", 0.0635, 0.0353, 0.8771], ["O", 0.2339, 0.847, 0.905], ["O", 0.9173, 0.4896, 0.9869], ["Si", 0.1477, 0.4824, 0.1948], ["O", 0.8932, 0.9758, 0.1491], ["O", 0.2351, 0.4507, 0.5519], ["Dy", 0.68, 0.7966, 0.7222], ["O", 0.6392, 0.2927, 0.9171]]}, "structure_after_r2scan": {"lattice_angstrom": [[11.489, -0.082, -0.127], [-0.082, 11.286, 0.264], [-0.127, 0.264, 11.273]], "sites_fractional": [["O", 0.461, 0.3179, 0.0612], ["O", 0.4382, 0.4391, 0.4926], ["Dy", 0.2849, 0.7205, 0.7513], ["O", 0.8264, 0.6226, 0.7423], ["Dy", 0.5188, 0.1489, 0.9972], ["Si", 0.2073, 0.2854, 0.8938], ["O", 0.2781, 0.4424, 0.2443], ["O", 0.5036, 0.8145, 0.835], ["Si", 0.5052, 0.6945, 0.9207], ["O", 0.5137, 0.6992, 0.0644], ["O", 0.007, 0.6978, 0.9081], ["Si", 0.342, 0.5417, 0.5215], ["Dy", 0.8171, 0.6929, 0.4761], ["O", 0.0067, 0.6951, 0.5243], ["O", 0.2806, 0.0407, 0.7575], ["Dy", 0.12, 0.7746, 0.0524], ["Dy", 0.784, 0.0232, 0.9412], ["O", 0.2606, 0.1884, 0.9889], ["Dy", 0.2015, 0.9877, 0.5592], ["O", 0.4876, 0.2637, 0.3528], ["Dy", 0.0828, 0.5091, 0.9065], ["Si", 0.5286, 0.3956, 0.3875], ["Dy", 0.7918, 0.1474, 0.2071], ["Dy", 0.0744, 0.1228, 0.0597], ["O", 0.7905, 0.8437, 0.8703], ["Dy", 0.5558, 0.0934, 0.4614], ["O", 0.6416, 0.3981, 0.4769], ["O", 0.6595, 0.0575, 0.0855], ["Si", 0.8438, 0.4896, 0.6949], ["O", 0.8084, 0.594, 0.3191], ["O", 0.1204, 0.5563, 0.1093], ["Si", 0.8657, 0.8534, 0.2071], ["O", 0.8913, 0.854, 0.3533], ["Dy", 0.2701, 0.9674, 0.2411], ["O", 0.7346, 0.1637, 0.5463], ["O", 0.8826, 0.1837, 0.041], ["Dy", 0.9838, 0.7593, 0.7161], ["Dy", 0.0621, 0.5073, 0.5592], ["O", 0.9591, 0.4245, 0.7494], ["O", 0.1967, 0.2598, 0.7516], ["O", 0.9605, 0.7543, 0.1684], ["Dy", 0.8184, 0.3189, 0.4509], ["Dy", 0.8491, 0.0108, 0.4883], ["O", 0.689, 0.0263, 0.3413], ["Dy", 0.4585, 0.979, 0.7307], ["O", 0.0209, 0.0688, 0.5728], ["O", 0.911, 0.1491, 0.3607], ["Dy", 0.4716, 0.4357, 0.9113], ["O", 0.2471, 0.1692, 0.4969], ["O", 0.0686, 0.2975, 0.9265], ["O", 0.735, 0.5552, 0.0845], ["O", 0.7315, 0.408, 0.7257], ["Dy", 0.8162, 0.6564, 0.9457], ["Dy", 0.0111, 0.1986, 0.7105], ["O", 0.1631, 0.914, 0.3939], ["O", 0.5211, 0.4959, 0.2829], ["O", 0.3443, 0.8548, 0.6166], ["O", 0.7306, 0.8153, 0.1814], ["O", 0.2687, 0.4149, 0.9039], ["Dy", 0.0868, 0.2112, 0.3895], ["O", 0.1272, 0.612, 0.725], ["O", 0.8536, 0.5038, 0.5519], ["O", 0.238, 0.763, 0.2127], ["Dy", 0.5803, 0.506, 0.6323], ["Dy", 0.3729, 0.6333, 0.226], ["O", 0.0029, 0.3187, 0.5301], ["O", 0.7867, 0.3339, 0.2601], ["O", 0.0964, 0.5531, 0.3476], ["O", 0.0528, 0.3622, 0.2423], ["O", 0.8339, 0.8453, 0.6078], ["Dy", 0.4694, 0.792, 0.4862], ["O", 0.4849, 0.3648, 0.7366], ["Dy", 0.0774, 0.7529, 0.3463], ["Dy", 0.6496, 0.6361, 0.2183], ["O", 0.8369, 0.1683, 0.7954], ["Dy", 0.8857, 0.4824, 0.1871], ["O", 0.4846, 0.1516, 0.6285], ["Dy", 0.5696, 0.9345, 0.2221], ["O", 0.5114, 0.7519, 0.2972], ["O", 0.4422, 0.9606, 0.3791], ["O", 0.1364, 0.9511, 0.105], ["Dy", 0.8328, 0.3221, 0.9177], ["O", 0.1869, 0.1495, 0.2315], ["O", 0.5808, 0.924, 0.5942], ["Dy", 0.3361, 0.2768, 0.6241], ["O", 0.4268, 0.0674, 0.1566], ["O", 0.405, 0.6087, 0.6315], ["O", 0.1297, 0.8783, 0.7148], ["O", 0.384, 0.6209, 0.8959], ["Si", 0.1801, 0.9608, 0.8249], ["O", 0.6079, 0.6155, 0.8587], ["O", 0.6356, 0.6822, 0.5575], ["Dy", 0.349, 0.2569, 0.1962], ["O", 0.6012, 0.0587, 0.8413], ["O", 0.3265, 0.6428, 0.419], ["Dy", 0.6471, 0.2178, 0.7265], ["O", 0.0741, 0.0415, 0.8677], ["O", 0.2377, 0.8511, 0.9054], ["O", 0.9127, 0.4823, 0.9857], ["Si", 0.1407, 0.4771, 0.2351], ["O", 0.8884, 0.9787, 0.1352], ["O", 0.2402, 0.4514, 0.5604], ["Dy", 0.6804, 0.7984, 0.7144], ["O", 0.6442, 0.2854, 0.9179]]}, "run_times": ["r²SCAN and HSE06 on the channel's crystal in our DFT code (8 atoms): 40 s on 16 vCPUs (AMD EPYC).", "melt, quench and vibrations of the glass with PET-MAD, 6 runs (104 atoms): 2,718 to 3,386 s each on 4 vCPUs (AMD EPYC).", "r²SCAN relaxation of the glass in our DFT code, 6 runs (104 atoms): 102 to 587 s each on 16 vCPUs (AMD EPYC, Intel Xeon).", "levels of the glass in our DFT code, once with HSE06 and twice with dielectric-dependent PBE0, 6 runs (104 atoms): 257 to 673 s each on 16 vCPUs (AMD EPYC, Intel Xeon).", "melt and quench of the insulator on the channel with PET-MAD, 10 runs (221 atoms): 556 to 2,001 s each on 16 vCPUs (AMD EPYC, Intel Xeon).", "r²SCAN relaxation of the stack in our DFT code, 10 runs (221 atoms): 196 to 421 s each on 16 vCPUs (AMD EPYC, Intel Xeon)."]}